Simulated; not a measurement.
{"formula": "Y2NbRu3", "space_group": "Cmmm", "property": "optical response and colour of a metal", "method": {"name": "r²SCAN", "program": "dft", "known_error": "In our tests on 21 metals, its reflectance near 633 nm missed the measured one by 4 percentage points in the median, but by 19 to 28 in copper, TiN and AuAl₂, and in an earlier test by 38 in VN."}, "notes": ["The spectrum is that of independent particles, without local fields or spin–orbit coupling. The free electrons' damping isn't calculated, but taken as 0.1 eV. The transitions between bands are smeared by 0.1 eV, and their lifetimes, which would smooth peaks and dips, are left out.", "A reflectance is a flat surface's at normal incidence, and the colour is that of its mirror reflection in daylight. They and ε are means over polarisations. The film is free-standing and has that mean ε, and the sunlight is AM1.5G. The sphere is far smaller than the wavelength, and a value for a range is a mean over photon energy. The dip is the lowest clear local minimum from 390 to 750 nm, and its place is only rough.", "The lowest plasmon is taken as the first energy at which ε₁ rises through zero with an ε₂ under 2, or under 5 if that zero is sharp. The strongest peak of energy loss can lie far higher. Over 8 eV ε₁ often grazes zero, so the plasmon can be many eV wide, and another zero could have counted. Its energy hasn't been tested against measurement."], "values": {"unscreened_plasma_energy_of_free_electrons_eV": 4.66, "least_unscreened_plasma_energy_over_polarisations_eV": 4.37, "polarisation_of_plasmon_and_onset": "along a", "lowest_plasmon_eV": 11.53, "interband_onset_eV": null, "reflectance_percent": {"450 nm": 50, "550 nm": 52, "633 nm": 53, "650 nm": 54}, "permittivity_at_633_nm": {"ε1": 3.8, "ε2": 22}, "dip_in_reflectance": {"wavelength_nm": 450, "reflectance_percent": 50}, "interband_ε2": {"0.5 eV": 34, "0.75 eV": 28, "1 eV": 27, "1.25 eV": 26, "1.5 eV": 28, "2 eV": 21, "3 eV": 21, "5 eV": 11}, "colour_CIELAB": {"L*": 77, "a*": 0, "b*": 1, "C*": 1}, "sunlight_absorbed_by_an_opaque_piece_percent": 44, "daylight_through_a_10_nm_film_percent": 20, "width_of_hyperbolic_range_eV": 0.0, "absorption_of_a_small_sphere_in_water_um2_per_um3": {"400 to 700 nm": 11, "700 to 1350 nm": 4.7}, "mean_interband_ε2_from_800_to_2500_nm": 28}, "structure": {"cell": {"a": 4.66, "b": 13.962, "c": 6.727}, "sites": [["Y", "2a", 0, 0, 0], ["Y", "2d", 0, 0, 0.5], ["Y", "4i", 0, 0.3341, 0], ["Nb", "4j", 0, 0.3318, 0.5], ["Ru", "4l", 0, 0.5, 0.2694], ["Ru", "8n", 0, 0.174, 0.2767]], "relaxed_in": "r²SCAN", "starting_structure": "a guess, made by putting other elements into a known structure and scaling its cell"}, "ground_state": {"method": "r²SCAN", "program": "dft", "energy_above_hull_meV_per_atom": 17, "magnetic_order": "none"}, "notes_on_the_results": {"notes": ["The free electrons' plasma energy is 4.66 eV (5.0 along a, 4.6 along b and 4.4 along c). The plasmon is given for light polarised along a, where the crystal conducts best. That polarisation's ε₁ first rises through zero at 1.01 eV, but with an ε₂ of 23 that is too damped to count as a plasmon. The lowest zero that is sharp, or has little loss, is the plasmon at 11.53 eV.", "For light polarised along a, the ε₂ of the transitions between bands is already over 1 at 0.3 eV, the lowest energy that is looked at, so no onset is given. A clear window, in which it stays under 1 just above the plasmon, is looked for only where the plasmon lies under 5 eV.", "At 633 nm, depending on the polarisation, it reflects 51% along a, 53% along b and 54% along c, a contrast of 3 points.", "The absorption of a small sphere of it in water has no strong, clear peak between 0.5 and 5 eV, but rises to 48 μm² per μm³ by 5 eV. The sphere's plasmon needs ε₁ near −3.5 and a small ε₂.", "From 3.25 eV to 3.76 eV, ε₁ is negative for one polarisation and positive for another, and that is the widest of several such stretches. But to count as hyperbolic it has to be larger in size than ε₂ in both, and no such range is 0.05 eV wide. Within that stretch it comes nearest at 3.30 eV, where ε is 1.7 + 23i along a, −2.0 + 25i along b and 1.6 + 20i along c.", "The remaining notes are on the crystal's structure and ground state.", "The crystal lies 17 meV per atom above another structure of this formula, one from our own calculations in space group Pmmm."]}, "run_times": {"this_property": ["r²SCAN single point with independent-particle optics (12 atoms, 320 k-points, 80-point k-mesh for the optics, 209 bands, k·p interpolation between the k-points): 2.6 min on 4 vCPUs (AMD EPYC)."]}}